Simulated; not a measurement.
{"formula": "Ag3Au5", "space_group": "Cmmm", "property": "electric field gradients and quadrupole couplings", "method": {"name": "r²SCAN", "program": "dft", "known_error": "These runs use's own PAW data, which differ from the ground state's."}, "notes": ["The gradients are for atoms at rest. Vzz is the tensor's principal value of largest size. A coupling is the size of eQVzz/h, for the isotope's tabulated quadrupole moment Q (Stone, IAEA, INDC(NDS)-0833, 2021). A site's number counts its element's sites in the structure's order.", "Spin–orbit coupling is left out, which can move the gradients at and beside Au. In our tests it moved some heavy elements' by next to nothing, and Bi's in Bi₂Se₃ by over half."], "caution": "Some of these results are doubtful; see the notes after them.", "values": {"sites": {"Ag1": {"Vzz_1e21_V_per_m2": -1.96, "asymmetry": 0.69}, "Ag2": {"Vzz_1e21_V_per_m2": -1.16, "asymmetry": 0.04}, "Au1": {"Vzz_1e21_V_per_m2": -4.88, "asymmetry": 0.73, "Vzz_axis": "along b", "isotope": "197Au", "quadrupole_coupling_size_MHz": 64.5, "highest_NQR_line_MHz": 35.0}, "Au2": {"Vzz_1e21_V_per_m2": 4.98, "asymmetry": 0.77, "Vzz_axis": "at 25° to its shortest bond (to Ag)", "isotope": "197Au", "quadrupole_coupling_size_MHz": 65.9, "highest_NQR_line_MHz": 36.0}, "Au3": {"Vzz_1e21_V_per_m2": 3.91, "asymmetry": 0.76, "Vzz_axis": "along b", "isotope": "197Au", "quadrupole_coupling_size_MHz": 51.7, "highest_NQR_line_MHz": 28.2}}}, "structure": {"cell": {"a": 8.173, "b": 8.263, "c": 4.121}, "sites": [["Ag", "2a", 0, 0, 0], ["Ag", "4h", 0.2491, 0, 0.5], ["Au", "2b", 0.5, 0, 0], ["Au", "4e", 0.25, 0.25, 0], ["Au", "4j", 0, 0.2492, 0.5]], "relaxed_in": "r²SCAN", "starting_structure": "a calculated one from the Alexandria database"}, "ground_state": {"method": "r²SCAN", "program": "dft", "energy_above_hull_meV_per_atom": 1, "magnetic_order": "none"}, "notes_on_the_results": {"notes": ["By Löwdin's projections in the DFT code, Au1's d orbitals hold 9.79 electrons, and dxy + dx²−y² − (dxz + dyz)/2 − dz² is +0.01, with z along the axis of Vzz; Au2's d orbitals hold 9.79 electrons, and dxy + dx²−y² − (dxz + dyz)/2 − dz² is −0.01, with z along the axis of Vzz; Au3's d orbitals hold 9.79 electrons, and dxy + dx²−y² − (dxz + dyz)/2 − dz² is −0.01, with z along the axis of Vzz. These counts move charge from anions to cations, so they compare only between sites with like neighbours, and to about 0.03 electron. A positive imbalance makes Vzz more positive, but uneven p orbitals, which aren't counted, often outweigh it.", "The gradient at Au1, Au2 and Au3 is less sure than the known error says. Those of linear gold(I) were 11 to 38% too small, and those of square-planar gold(III) up to 1.9 mm/s off, most of all where the measured one is near zero.", "At Ag1 and Ag2, a coarser mesh of k-points may change the gradient by up to a quarter, or by 0.04 × 10²¹ V/m² where it is small."]}, "run_times": {"this_property": ["r²SCAN single point with electric field gradients (8 atoms, 2,744 k-points): 85 s on 4 vCPUs (Intel Xeon).", "r²SCAN single point with electric field gradients on a coarser k-mesh as a check (8 atoms, 1,280 k-points): 1.7 min on 4 vCPUs (Intel Xeon).", "r²SCAN single point (8 atoms, 576 k-points): 39 s on 4 vCPUs (AMD EPYC).", "Together these used 15 vCPU-minutes."]}}